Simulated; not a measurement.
{"series": "Ions by the loss of Br from WBrₙ, in the gas", "what_changes": "the number of Br ligands, n", "about": "These values are gathered from the members' own records, and the series may have further members that aren't given here. A pair of members is compared in the methods that have both. The methods disagree on it if two put it in opposite orders, each by more than any stated margin, and it's otherwise too close to tell if one is within that margin. Signs are counted likewise. A percentage is null where the mean size is within the margin. Agreement between methods doesn't show that they're right.", "quantities": [{"quantity": "the threshold at 0 K of dissociative attachment, with the electron on what is lost, in eV", "methods_and_checks": ["A threshold is the least energy that an electron has to bring for the parts at rest, with no barrier or resonance calculated, and a negative one means that the step gives out energy. Single points in PySCF, in a triple-zeta basis with diffuse functions (quadruple zeta for CCSD(T)), on ωB97X-D3(BJ) structures, with a shared spin–orbit shift and, unless the value is vertical, zero-point energy. A member may never have been made. Each ion has the lowest form that any start reached. Other isomers weren't searched for, and may lie lower. Thresholds of attachment aren't checked against measurements."], "members": [{"member": "e⁻ + WBr → W + Br⁻", "note": "The quintet of W lies too close to its septet to be sure of its spin.", "ωB97M-V": 0.35, "PBE0-D3(BJ)": 0.32, "r²SCAN-D4": 0.31, "B2GP-PLYP-D3(BJ)": 0.52, "CCSD(T)": 0.27}, {"member": "e⁻ + WBr2 → WBr + Br⁻", "ωB97M-V": 0.62, "PBE0-D3(BJ)": 0.62, "r²SCAN-D4": 0.62, "B2GP-PLYP-D3(BJ)": 0.77, "CCSD(T)": 0.6}, {"member": "e⁻ + WBr3 → WBr2 + Br⁻", "ωB97M-V": 0.49, "PBE0-D3(BJ)": 0.55, "r²SCAN-D4": 0.57, "B2GP-PLYP-D3(BJ)": 0.69, "CCSD(T)": 0.47}, {"member": "e⁻ + WBr4 → WBr3 + Br⁻", "ωB97M-V": -0.09, "PBE0-D3(BJ)": 0.05, "r²SCAN-D4": 0.16, "B2GP-PLYP-D3(BJ)": 0.23, "CCSD(T)": -0.07}, {"member": "e⁻ + WBr5 → WBr4 + Br⁻", "ωB97M-V": -1.42, "PBE0-D3(BJ)": -1.17, "r²SCAN-D4": -1.14, "B2GP-PLYP-D3(BJ)": -0.96, "CCSD(T)": -1.26}, {"member": "e⁻ + WBr6 → WBr5 + Br⁻", "ωB97M-V": -2.27, "PBE0-D3(BJ)": -1.81, "r²SCAN-D4": -1.62, "B2GP-PLYP-D3(BJ)": -1.54, "CCSD(T)": -1.98}], "agreement": {"margin": 0.05, "all methods": {"on_each_member's_sign": {"agree": 5, "disagree": 1}, "on_each_pair's_order": {"agree": 14, "disagree": 0, "too_close_to_tell": 1}}, "PBE0-D3(BJ) against ωB97M-V": {"on_each_member's_sign": {"agree": 5, "disagree": 0, "too_close_to_tell": 1}, "on_each_pair's_order": {"agree": 15, "disagree": 0}, "mean_difference": 0.147, "mean_absolute_difference_as_percent_of_the_mean_size": 17.9, "mean_absolute_difference_in_changes_between_members_as_percent_of_their_mean_size": 15.9}, "r²SCAN-D4 against ωB97M-V": {"on_each_member's_sign": {"agree": 5, "disagree": 1}, "on_each_pair's_order": {"agree": 14, "disagree": 0, "too_close_to_tell": 1}, "mean_difference": 0.203, "mean_absolute_difference_as_percent_of_the_mean_size": 24.8, "mean_absolute_difference_in_changes_between_members_as_percent_of_their_mean_size": 21.6}, "B2GP-PLYP-D3(BJ) against ωB97M-V": {"on_each_member's_sign": {"agree": 5, "disagree": 1}, "on_each_pair's_order": {"agree": 15, "disagree": 0}, "mean_difference": 0.338, "mean_absolute_difference_as_percent_of_the_mean_size": 38.7, "mean_absolute_difference_in_changes_between_members_as_percent_of_their_mean_size": 18.9}, "CCSD(T) against ωB97M-V": {"on_each_member's_sign": {"agree": 6, "disagree": 0}, "on_each_pair's_order": {"agree": 15, "disagree": 0}, "mean_difference": 0.0583, "mean_absolute_difference_as_percent_of_the_mean_size": 11.3, "mean_absolute_difference_in_changes_between_members_as_percent_of_their_mean_size": 11.8}}}, {"quantity": "the threshold at 0 K of dissociative ionisation, in eV", "methods_and_checks": ["A threshold is the least energy that an electron has to bring for the parts at rest, with no barrier or resonance calculated, and a negative one means that the step gives out energy. Single points in PySCF, in a triple-zeta basis with diffuse functions (quadruple zeta for CCSD(T)), on ωB97X-D3(BJ) structures, with a shared spin–orbit shift and, unless the value is vertical, zero-point energy. A member may never have been made. Each ion has the lowest form that any start reached. Other isomers weren't searched for, and may lie lower. The check that follows covers only the members that are marked as within it. On 16 measured thresholds of dissociative ionisation (of halomethanes, three hydrides and three carbonyls), ωB97M-V is off by a mean of 0.25 eV (2.1%), which passes the limit of 3% that was set beforehand, as do its trends."], "members": [{"member": "e⁻ + WBr → W⁺ + Br + 2 e⁻", "note": "The spin–orbit shift, which is only rough for a transition metal's ions, is 0.37 eV for this value.", "ωB97M-V": 11.16, "PBE0-D3(BJ)": 11.4, "r²SCAN-D4": 11.56, "B2GP-PLYP-D3(BJ)": 11.28, "CCSD(T)": 11.17}, {"member": "e⁻ + WBr2 → WBr⁺ + Br + 2 e⁻", "ωB97M-V": 11.65, "PBE0-D3(BJ)": 11.73, "r²SCAN-D4": 11.8, "B2GP-PLYP-D3(BJ)": 11.72, "CCSD(T)": 11.65}, {"member": "e⁻ + WBr3 → WBr2⁺ + Br + 2 e⁻", "ωB97M-V": 11.66, "PBE0-D3(BJ)": 11.67, "r²SCAN-D4": 11.65, "B2GP-PLYP-D3(BJ)": 11.67, "CCSD(T)": 11.57}, {"member": "e⁻ + WBr4 → WBr3⁺ + Br + 2 e⁻", "note": "The singlet of WBr3⁺ lies too close to its triplet to be sure of its spin.", "ωB97M-V": 11.24, "PBE0-D3(BJ)": 11.26, "r²SCAN-D4": 11.28, "B2GP-PLYP-D3(BJ)": 11.28, "CCSD(T)": 11.17}, {"member": "e⁻ + WBr5 → WBr4⁺ + Br + 2 e⁻", "ωB97M-V": 9.81, "PBE0-D3(BJ)": 9.87, "r²SCAN-D4": 9.86, "B2GP-PLYP-D3(BJ)": 9.87, "CCSD(T)": 9.81}, {"member": "e⁻ + WBr6 → WBr5⁺ + Br + 2 e⁻", "ωB97M-V": 9.52, "PBE0-D3(BJ)": 9.67, "r²SCAN-D4": 9.72, "B2GP-PLYP-D3(BJ)": 9.68, "CCSD(T)": 9.56}], "agreement": {"margin": 0.05, "all methods": {"on_each_member's_sign": {"agree": 6, "disagree": 0}, "on_each_pair's_order": {"agree": 13, "disagree": 1, "too_close_to_tell": 1}}, "PBE0-D3(BJ) against ωB97M-V": {"on_each_member's_sign": {"agree": 6, "disagree": 0}, "on_each_pair's_order": {"agree": 13, "disagree": 1, "too_close_to_tell": 1}, "mean_difference": 0.0933, "mean_absolute_difference_as_percent_of_the_mean_size": 0.9, "mean_absolute_difference_in_changes_between_members_as_percent_of_their_mean_size": 9.6}, "r²SCAN-D4 against ωB97M-V": {"on_each_member's_sign": {"agree": 6, "disagree": 0}, "on_each_pair's_order": {"agree": 13, "disagree": 1, "too_close_to_tell": 1}, "mean_difference": 0.138, "mean_absolute_difference_as_percent_of_the_mean_size": 1.3, "mean_absolute_difference_in_changes_between_members_as_percent_of_their_mean_size": 16.1}, "B2GP-PLYP-D3(BJ) against ωB97M-V": {"on_each_member's_sign": {"agree": 6, "disagree": 0}, "on_each_pair's_order": {"agree": 13, "disagree": 0, "too_close_to_tell": 2}, "mean_difference": 0.0767, "mean_absolute_difference_as_percent_of_the_mean_size": 0.7, "mean_absolute_difference_in_changes_between_members_as_percent_of_their_mean_size": 6.1}, "CCSD(T) against ωB97M-V": {"on_each_member's_sign": {"agree": 6, "disagree": 0}, "on_each_pair's_order": {"agree": 13, "disagree": 0, "too_close_to_tell": 2}, "mean_difference": -0.0183, "mean_absolute_difference_as_percent_of_the_mean_size": 0.3, "mean_absolute_difference_in_changes_between_members_as_percent_of_their_mean_size": 5.5}}}, {"quantity": "the threshold at 0 K of dissociative attachment, with the electron on what remains, in eV", "methods_and_checks": ["A threshold is the least energy that an electron has to bring for the parts at rest, with no barrier or resonance calculated, and a negative one means that the step gives out energy. Single points in PySCF, in a triple-zeta basis with diffuse functions (quadruple zeta for CCSD(T)), on ωB97X-D3(BJ) structures, with a shared spin–orbit shift and, unless the value is vertical, zero-point energy. A member may never have been made. Each ion has the lowest form that any start reached. Other isomers weren't searched for, and may lie lower. Thresholds of attachment aren't checked against measurements."], "members": [{"member": "e⁻ + WBr → W⁻ + Br", "ωB97M-V": 2.52, "PBE0-D3(BJ)": 2.82, "r²SCAN-D4": 2.95, "B2GP-PLYP-D3(BJ)": 2.74, "CCSD(T)": 2.43}, {"member": "e⁻ + WBr2 → WBr⁻ + Br", "note": "The methods disagree on the spin of WBr⁻: the septet is lower in r²SCAN-D4, by up to 0.07 eV. The relaxed WBr⁻ is taken as the quintet in every method. The spin–orbit shift, which is only rough for a transition metal's ions, is 0.35 eV for this value.", "ωB97M-V": 2.11, "PBE0-D3(BJ)": 2.48, "r²SCAN-D4": 2.61, "B2GP-PLYP-D3(BJ)": 2.41, "CCSD(T)": 2.13}, {"member": "e⁻ + WBr3 → WBr2⁻ + Br", "note": "The quartet of WBr2⁻ lies too close to its sextet to be sure of its spin.", "ωB97M-V": 1.72, "PBE0-D3(BJ)": 1.76, "r²SCAN-D4": 1.89, "B2GP-PLYP-D3(BJ)": 1.97, "CCSD(T)": 1.64}, {"member": "e⁻ + WBr4 → WBr3⁻ + Br", "ωB97M-V": 1.03, "PBE0-D3(BJ)": 1.29, "r²SCAN-D4": 1.53, "B2GP-PLYP-D3(BJ)": 1.51, "CCSD(T)": 1.09}, {"member": "e⁻ + WBr5 → WBr4⁻ + Br", "note": "CCSD(T) is unsure, since its triples move it by 0.66 eV for this value.", "ωB97M-V": -0.66, "PBE0-D3(BJ)": -0.18, "r²SCAN-D4": 0.1, "B2GP-PLYP-D3(BJ)": 0.1, "CCSD(T)": -0.4}, {"member": "e⁻ + WBr6 → WBr5⁻ + Br", "note": "ωB97M-V is 0.49 eV from CCSD(T) for this value, so the main value is unsure. CCSD(T) is unsure, since its triples move it by 0.97 eV for this value.", "ωB97M-V": -2.77, "PBE0-D3(BJ)": -1.95, "r²SCAN-D4": -1.53, "B2GP-PLYP-D3(BJ)": -1.59, "CCSD(T)": -2.27}], "agreement": {"margin": 0.05, "all methods": {"on_each_member's_sign": {"agree": 5, "disagree": 1}, "on_each_pair's_order": {"agree": 15, "disagree": 0}}, "PBE0-D3(BJ) against ωB97M-V": {"on_each_member's_sign": {"agree": 6, "disagree": 0}, "on_each_pair's_order": {"agree": 15, "disagree": 0}, "mean_difference": 0.378, "mean_absolute_difference_as_percent_of_the_mean_size": 21.0, "mean_absolute_difference_in_changes_between_members_as_percent_of_their_mean_size": 13.1}, "r²SCAN-D4 against ωB97M-V": {"on_each_member's_sign": {"agree": 5, "disagree": 1}, "on_each_pair's_order": {"agree": 15, "disagree": 0}, "mean_difference": 0.6, "mean_absolute_difference_as_percent_of_the_mean_size": 33.3, "mean_absolute_difference_in_changes_between_members_as_percent_of_their_mean_size": 17.9}, "B2GP-PLYP-D3(BJ) against ωB97M-V": {"on_each_member's_sign": {"agree": 5, "disagree": 1}, "on_each_pair's_order": {"agree": 15, "disagree": 0}, "mean_difference": 0.532, "mean_absolute_difference_as_percent_of_the_mean_size": 29.5, "mean_absolute_difference_in_changes_between_members_as_percent_of_their_mean_size": 18.4}, "CCSD(T) against ωB97M-V": {"on_each_member's_sign": {"agree": 6, "disagree": 0}, "on_each_pair's_order": {"agree": 15, "disagree": 0}, "mean_difference": 0.112, "mean_absolute_difference_as_percent_of_the_mean_size": 9.3, "mean_absolute_difference_in_changes_between_members_as_percent_of_their_mean_size": 11.3}}}]}